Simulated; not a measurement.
{"formula": "Mn4CoRu", "space_group": "Cmmm", "property": "relaxed structure and formation energy", "method": {"name": "r²SCAN", "program": "dft", "known_error": "On magnetic metals in our tests, it missed measured formation enthalpies by 0.08 eV per atom and volumes by 2% on average. Its competing phases and elements may have used any of our builds. Put on one zero, their energies agreed within 0.13 meV per atom in nine of ten, but about one magnetic run in fifty ended in another state."}, "notes": ["A learned potential took the relaxation's first steps, and DFT finished it. No distortion of lower symmetry was looked for, except any that an order of spins or orbitals brings, so the crystal may be unstable against one.", "The hull is built from a list of measured and predicted phases of these elements, in the same method. Most of those were relaxed by a learned potential and then loosely by DFT, which in a few left the potential's cell as it was.", "In our tests the cohesive energies of 22 transition metals missed by 0.4 eV per atom on average, and a compound carries its elements' errors in proportion.", "The states at the Fermi level are averaged over about 0.1 eV.", "A label such as Mn1 counts that element's sites, in the structure's order.", "The formation energy is relative to antiferromagnetic δ-Mn (lower in r²SCAN than its usual form), ferromagnetic fcc Co (lower in r²SCAN than its usual form) and hcp Ru.", "Our list of phases has no other structure of this formula, so none was compared.", "r²SCAN puts the magnetic metals Cr, Fe and Co too low in energy beside many of their compounds, so one that has been made can seem unstable, most of all where that element is among its competing phases. In our tests, the formation energies of CoSb, Co₂P, Zr₂Co, HfCo₂, FeGe, FeSi and Cr₃Si lay about 0.1 to 0.2 eV per atom above measured ones, but those of Pt's alloys with Cr or Fe (CrPt₃, FePt, FePt₃ and Fe₃Pt) lay about as far below.", "r²SCAN can give a metal moments that are too large, or that the real one lacks, and can choose the wrong order.", "r²SCAN's large moments on Mn made several metals' volumes over 5% too large in our tests."], "caution": "Some of these results are doubtful; see the notes after them.", "values": {"formation_energy_eV_per_atom": -0.104, "energy_above_hull_meV_per_atom": 80, "cohesive_energy_eV_per_atom": 4.09, "band_gap_eV": 0.0, "states_at_fermi_level_per_eV_per_atom": 0.52, "unenhanced_sommerfeld_coefficient_mJ_per_K2_per_mol_of_atoms": 1.22, "density_g_per_cm3": 7.96, "volume_Å3_per_atom": 13.2, "magnetic_order": "ferrimagnetic", "kind_of_order_is_decided_in_this_method": true, "net_moment_μB_per_formula_unit": 0.86, "dimensions_of_bonding": 3, "is_polar": false, "nearest_neighbours_Å": {"Mn–Co": 2.56, "Mn–Ru": 2.58}, "neighbours": {"Mn1": "2 Ru at 2.58 Å, 2 Co at 2.63 Å and 8 Mn (4 at 2.66, 2 at 2.73 and 2 at 2.76 Å) [cuboctahedron]", "Mn2": "2 Co at 2.56 Å, 2 Ru at 2.62 Å and 8 Mn (4 at 2.66, 2 at 2.73 and 2 at 2.80 Å) [cuboctahedron]", "Co": "8 Mn (4 at 2.56 and 4 at 2.63 Å) and 4 Ru at 2.66 Å [cuboctahedron]", "Ru": "8 Mn (4 at 2.58 and 4 at 2.62 Å) and 4 Co at 2.66 Å [cuboctahedron]"}, "shortest_distances_of_other_pairs_Å": {"Co–Co": 3.69, "Ru–Ru": 3.69}, "lowest_mixture_of_other_formulas": [{"formula": "Mn2Co", "space_group": "I4/mmm", "share_of_atoms": 0.5, "formation_energy_eV_per_atom": -0.227, "structure_is_from": "our own calculations"}, {"formula": "Mn3Ru", "space_group": "P4/mmm", "share_of_atoms": 0.333, "formation_energy_eV_per_atom": -0.151, "structure_is_from": "our own calculations"}, {"formula": "MnRu", "space_group": "Pm-3m", "share_of_atoms": 0.167, "formation_energy_eV_per_atom": -0.122, "structure_is_by_analogy": true}], "energy_above_that_mixture_meV_per_atom": 80}, "structure": {"cell": {"a": 3.842, "b": 11.18, "c": 3.688}, "sites": [["Mn", "4i", 0, 0.3387, 0], ["Mn", "4j", 0, 0.1588, 0.5], ["Co", "2a", 0, 0, 0], ["Ru", "2c", 0.5, 0, 0.5]], "relaxed_in": "r²SCAN", "before_relaxation": {"source": "a calculated one from the Alexandria database", "space_group": "P2/m", "cell": {"a": 4.377, "b": 2.54, "c": 6.24, "beta": 103.44}, "sites": [["Mn", "2m", 0.2157, 0, 0.6546], ["Mn", "2n", 0.2781, 0.5, 0.3414], ["Co", "1a", 0, 0, 0], ["Ru", "1e", 0.5, 0.5, 0]]}}, "notes_on_the_results": {"notes": ["The crystal's relaxation moved far from the starting structure.", "The crystal's relaxation began in space group P2/m with 6 atoms in the primitive cell, and ended within 0.03 Å of the higher symmetry of space group Cmmm."]}, "run_times": {"relaxation_and_ground_state": ["The learned potential PET-OMat, first guess at the structure, which DFT may not use (6 atoms): 10 s on 4 vCPUs (Intel Xeon).", "r²SCAN single point, 25 runs (6 atoms, spin-polarised): from 12 s to 28 s (both of those: 384 k-points, light settings) on 4 vCPUs, summing to 7.2 min.", "r²SCAN single point, 32 runs (spin-polarised): from 7 s (12 atoms, 210 k-points, light settings) to 21 s (12 atoms, 192 k-points, light settings) on 16 vCPUs, summing to 6.5 min.", "r²SCAN relaxation, with its SCF unconverged (6 atoms, 560 k-points, spin-polarised): 79 s on 16 vCPUs (AMD EPYC).", "r²SCAN relaxation (6 atoms, 560 k-points, spin-polarised, 26 steps): 27 min on 16 vCPUs (AMD EPYC).", "r²SCAN relaxation, 6 runs (spin-polarised): from 13 s (6 atoms, 490 k-points, 6 steps) to 37 s (12 atoms, 252 k-points, 13 steps) on 16 vCPUs, summing to 2.5 min.", "r²SCAN single point with band energies (6 atoms, 1,078 k-points, bands at 710 k-points, spin-polarised): 23 s on 16 vCPUs (AMD EPYC).", "Together these used 10 vCPU-hours."]}}